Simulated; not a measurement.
{"material": "amorphous Al₅₈Sc₂₂Si₂₀ oxide", "nominal_atomic_percent": {"Al": 22.31, "O": 61.54, "Sc": 8.46, "Si": 7.69}, "how_its_cells_were_made": "The learned potential PET-MAD-S 1.6 cooled 6 melts of about 100 atoms (starting temperature 3100 to 3900 K) at 69 to 85 K/ps, with its pressure corrected to DFT's, to 45% of their starting temperature, and then to 300 K in a few ps. VASP, in r²SCAN+rVV10 without spin, then relaxed each glass's atoms and volume at 0 K. Springs kept the hot anions from pairing. So fast a quench leaves more disorder than a real glass has, and the composition may really crystallise or unmix.", "cell": "Number 1 of 6. One cell's values scatter about the glass's.", "atoms_in_the_cell": {"Al": 22, "O": 61, "Sc": 8, "Si": 8}, "structure": {"method": "A learned potential's quench, last relaxed in r²SCAN+rVV10 by our DFT code.", "cubic_cell_side_angstrom": 10.542, "positions_angstrom": {"Al": [[0.76, 1.74, 9.71], [4.42, 4.83, 4.23], [9.16, 4.89, 5.9], [9.89, 0.36, 1.65], [6.02, 0.71, 8.05], [9.57, 5.33, 8.9], [8.33, 8.97, 3.58], [8.69, 2.58, 7.87], [9.81, 3.06, 3.57], [5.14, 4.64, 9.32], [2.61, 6.43, 2.42], [8.41, 4.2, 1.16], [5.01, 7.72, 5.45], [3.58, 2.01, 8.55], [4.7, 0.99, 0.65], [8.32, 0.5, 9.36], [10.03, 7.57, 5.36], [1.95, 4.39, 8.58], [1.16, 1.94, 6.03], [2.08, 1.05, 1.93], [7.48, 1.11, 2.15], [1.09, 3.84, 1.27]], "O": [[0.7, 0.77, 0.68], [3.3, 7.95, 5.69], [5.13, 1.15, 4.55], [5.42, 7.58, 7.15], [1.79, 2.67, 2.32], [0.31, 8.18, 6.91], [0.44, 0.34, 6.28], [3.63, 3.71, 9.01], [2.58, 5.56, 7.28], [5.6, 4.29, 3.09], [5.77, 4.44, 0.36], [0.51, 3.07, 4.84], [9.0, 9.41, 5.34], [5.43, 6.17, 4.74], [6.07, 0.31, 1.43], [7.7, 5.64, 1.97], [2.69, 1.1, 5.59], [0.4, 8.79, 9.56], [4.57, 6.33, 9.41], [7.39, 0.09, 3.7], [7.52, 8.33, 2.04], [3.18, 0.21, 0.89], [2.12, 1.06, 8.88], [0.06, 5.84, 5.57], [8.72, 4.42, 10.05], [6.36, 4.79, 8.12], [1.57, 3.19, 7.22], [9.91, 9.4, 2.59], [9.97, 3.91, 1.98], [6.52, 0.05, 6.45], [5.78, 8.96, 4.54], [8.83, 1.56, 6.41], [9.32, 4.17, 7.5], [1.21, 3.36, 10.1], [7.24, 2.87, 1.72], [2.6, 7.59, 9.99], [0.72, 5.64, 9.14], [9.17, 9.83, 7.94], [8.59, 4.11, 4.41], [2.84, 9.25, 7.86], [4.11, 6.78, 1.59], [7.88, 6.07, 6.11], [4.64, 8.82, 10.41], [7.3, 1.84, 8.6], [1.64, 10.43, 3.15], [9.07, 7.06, 8.45], [9.53, 6.99, 0.79], [2.83, 5.54, 3.92], [4.63, 1.77, 7.11], [6.89, 10.0, 9.11], [4.52, 2.47, 1.51], [4.79, 1.06, 9.43], [0.86, 8.37, 4.53], [9.72, 1.64, 9.03], [3.84, 3.48, 5.21], [8.78, 7.32, 4.06], [1.6, 7.91, 2.09], [7.07, 7.25, 10.35], [1.7, 5.46, 1.3], [9.24, 1.53, 2.79], [8.46, 0.3, 0.63]], "Sc": [[1.78, 4.78, 5.62], [2.49, 9.68, 9.74], [2.02, 9.43, 6.06], [3.48, 7.31, 7.76], [6.53, 9.18, 0.31], [6.94, 6.58, 7.93], [0.8, 6.97, 0.18], [7.34, 5.79, 4.08]], "Si": [[4.1, 1.91, 5.56], [6.2, 10.48, 4.88], [0.92, 9.0, 3.07], [7.98, 7.02, 1.13], [5.67, 3.55, 1.66], [4.1, 7.31, 0.08], [10.03, 8.4, 8.28], [9.37, 0.04, 6.41]]}}, "density": {"method": "The volume that VASP's r²SCAN+rVV10 gave after the learned potential's quench.", "known_error": "It was 4% from the measured density (root mean square) in 45 oxide glasses and dense films.", "g_per_cm3": 3.05}, "thermal_conductivity": {"method": "Calculated by the harmonic theory of Allen and Feldman, in r²SCAN+rVV10 without spin, by our plane-wave PAW DFT code. That relaxed the cell's atoms again at its volume, to 0.003 eV/Å, and found its force constants by perturbation theory, at 500 eV and Γ. They were interpolated to 4×4×4 wavevectors, with the long-ranged forces of the Born charges. A mode's diffusivity sums its couplings to the others by the heat flux, and we gave that sum's delta function a Gaussian's standard deviation of 1.5 meV, which is four spacings of the lower half of the modes. The modes have Bose–Einstein statistics, and the structure is frozen at every temperature. Anharmonicity, the long free paths of sound waves, any electrons' heat and a film's interfaces are left out.", "known_error": "It usually reads low, and it failed its check on films. For about 55 bulk oxide glasses at room temperature, it gave a median 0.8 of the measured value, and 0.65 to 1.1 for eight in ten. About a quarter of those were measured as diffusivities, which we multiplied by our own heat capacities. For 19 oxide and nitride films the median was 0.8 too, but that range was 0.5 to 1.6, and it predicted the changes between one laboratory's films no better than assuming none. In–Zn and In–Ga–Zn oxides read 0.45 to 0.75, and no oxide of Hf or Zr could be checked. Other temperatures are nearly unchecked, and the cold values can be much lower still, as Si₃N₄'s was at 100 K.", "at_300_k_w_per_m_k": 1.19, "along_x_y_and_z_at_300_k_w_per_m_k": [1.19, 1.21, 1.18], "by_temperature_w_per_m_k": {"100 K": 0.515, "150 K": 0.771, "200 K": 0.957, "250 K": 1.09, "300 K": 1.19, "400 K": 1.32, "500 K": 1.4, "600 K": 1.44}}, "dielectric_response": {"method": "Perturbation theory in r²SCAN+rVV10 by our DFT code, on a shifted 2×2×2 mesh, with the ions' part from the harmonic modes at Γ. One soft mode can dominate that part in a cell.", "known_error": "These weren't themselves checked against measurements. In 356 oxide cells both constants were a median 2% above those of a method in VASP, whose static constant erred by about 25% against measured oxides. That one was 1.6 to 1.8 times too high for five of nine films with much La or Zr, and only 0.4 to 0.6 of the four highest measured constants, those of Nb₂O₅, SrTa₂O₆, LaLuO₃ and a bismuth borate.", "electronic_dielectric_constant": 2.92, "static_dielectric_constant": 8.56, "mean_born_charges_e": {"Al": 2.77, "O": -1.87, "Sc": 3.48, "Si": 3.21}}, "run_times": ["r²SCAN+rVV10 relaxation, perturbation theory with a field and Allen–Feldman sums in our DFT code (99 atoms): 464 s on 16 vCPUs (AMD EPYC)."]}